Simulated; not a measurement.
{"formula": "Bi2CuTiS5", "space_group": "Cmc2_1", "property": "band gap", "method": {"name": "HSE06, without phonons or spin–orbit coupling", "program": "dft", "known_error": "In our tests HSE06 left no gap in two magnets that are measured to have one of about 1 eV or more."}, "notes": ["The calculation keeps the crystal's symmetry, so it could miss a gap that needs orbitals or charges to order, or atoms to pair.", "The remaining notes are on the crystal's structure and ground state.", "r²SCAN+rVV10 can give a metal moments that are too large, or that the real one lacks, and can choose the wrong order."], "caution": "The crystal's structure or ground state is in some doubt; see the notes after the results.", "structure": {"cell": {"a": 3.635, "b": 16.402, "c": 12.33}, "sites": [["Bi", "4a", 0, 0.1239, 0], ["Bi", "4a", 0, 0.1207, 0.3542], ["Cu", "4a", 0, 0.4351, 0.1343], ["Ti", "4a", 0, 0.1869, 0.7051], ["S", "4a", 0, 0.0482, 0.7414], ["S", "4a", 0, 0.2852, 0.3465], ["S", "4a", 0, 0.3057, 0.071], ["S", "4a", 0, 0.3487, 0.6938], ["S", "4a", 0, 0.4938, 0.4781]], "relaxed_in": "r²SCAN+rVV10", "starting_structure": "a calculated one from the Alexandria database"}, "values": {"band_gap_eV": 0.0, "sizes_of_the_largest_moments_within_atomic_spheres_μB": {"Ti": 0.31}}, "ground_state": {"method": "r²SCAN+rVV10", "program": "dft", "energy_above_hull_meV_per_atom": 95, "band_gap_eV": 0.0, "band_gap_with_spin_orbit_eV": 0.0, "magnetic_order": "ferromagnetic", "kind_of_order_is_decided_in_this_method": false}, "notes_on_the_results": {"notes": ["Neither spin has a gap at the Fermi level in HSE06.", "The remaining notes are on the crystal's structure and ground state.", "The magnetic order is undecided, since the lowest states are too close to rank with confidence.", "Spin–orbit coupling takes the ground state's largest spin moment from 0.28 to 0.08 μB."]}, "run_times": {"this_property": ["HSE06 single point with band energies (18 atoms, 81 k-points, bands at 11 k-points, spin-polarised): 2.2 min on 32 vCPUs (AMD EPYC).", "PBEsol+U single point, 2 runs (18 atoms, 10 k-points, spin-polarised): 18 to 19 s each on 4 vCPUs (AMD EPYC).", "PBEsol+U search for the lowest filling of the orbitals (18 atoms, 10 k-points, spin-polarised, light settings): 6.8 min on 4 vCPUs (AMD EPYC).", "HSE06 single point with band energies (18 atoms, 81 k-points, bands at 11 k-points, spin-polarised): 65 min on 32 vCPUs (AMD EPYC).", "Together these used 36 vCPU-hours."]}}